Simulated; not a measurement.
{"formula": "LaIr3Al2", "space_group": "P6/mmm", "property": "optical response and colour of a metal", "method": {"name": "r²SCAN", "program": "dft", "known_error": "In our tests on 21 metals, its reflectance near 633 nm missed the measured one by 4 percentage points in the median, but by 19 to 28 in copper, TiN and AuAl₂, and in an earlier test by 38 in VN."}, "notes": ["The spectrum is that of independent particles, without local fields or spin–orbit coupling. The free electrons' damping isn't calculated, but taken as 0.1 eV. The transitions between bands are smeared by 0.1 eV, and their lifetimes, which would smooth peaks and dips, are left out.", "A reflectance is a flat surface's at normal incidence, and the colour is that of its mirror reflection in daylight. They and ε are means over polarisations. The film is free-standing and has that mean ε, and the sunlight is AM1.5G. The sphere is far smaller than the wavelength, and a value for a range is a mean over photon energy.", "r²SCAN misplaces the f levels of La, so the transitions from or to them are unreliable.", "The lowest plasmon is taken as the first energy at which ε₁ rises through zero with an ε₂ under 2, or under 5 if that zero is sharp. The strongest peak of energy loss can lie far higher. Over 8 eV ε₁ often grazes zero, so the plasmon can be many eV wide, and another zero could have counted. Its energy hasn't been tested against measurement."], "values": {"unscreened_plasma_energy_of_free_electrons_eV": 5.49, "least_unscreened_plasma_energy_over_polarisations_eV": 3.41, "polarisation_of_plasmon_and_onset": "along c", "lowest_plasmon_eV": 16.33, "interband_onset_eV": null, "reflectance_percent": {"450 nm": 54, "550 nm": 58, "633 nm": 58, "650 nm": 58}, "permittivity_at_633_nm": {"ε1": -4.4, "ε2": 14}, "interband_ε2": {"0.5 eV": 43, "0.75 eV": 45, "1 eV": 37, "1.25 eV": 33, "1.5 eV": 21, "2 eV": 13, "3 eV": 10, "5 eV": 5.2}, "plasmonic_quality_−ε1/ε2_at_633_nm": 0.32, "colour_CIELAB": {"L*": 81, "a*": -2, "b*": 4, "C*": 4}, "sunlight_absorbed_by_an_opaque_piece_percent": 36, "daylight_through_a_10_nm_film_percent": 30, "width_of_hyperbolic_range_eV": 0.0, "absorption_of_a_small_sphere_in_water_um2_per_um3": {"400 to 700 nm": 20, "700 to 1350 nm": 4.5}, "mean_interband_ε2_from_800_to_2500_nm": 37}, "structure": {"cell": {"a": 5.637, "c": 3.823}, "sites": [["La", "1a", 0, 0, 0], ["Ir", "3g", 0.5, 0, 0.5], ["Al", "2c", "1/3", "2/3", 0]], "relaxed_in": "r²SCAN", "starting_structure": "a calculated one from the Alexandria database"}, "ground_state": {"method": "r²SCAN", "program": "dft", "energy_above_hull_meV_per_atom": 40, "magnetic_order": "none"}, "notes_on_the_results": {"notes": ["The free electrons' plasma energy is 5.49 eV (3.4 across c and 8.2 along c). The plasmon is given for light polarised along c, where the crystal conducts best. That polarisation's ε₁ first rises through zero at 3.21 eV, but with an ε₂ of 6.6 that is too damped to count as a plasmon. The lowest zero that is sharp, or has little loss, is the plasmon at 16.33 eV.", "Up to 8 eV, the mean ε₂ of the transitions between bands has a local peak of 8.1 at 6.0 eV. For light polarised along c, the ε₂ of the transitions between bands is already over 1 at 0.3 eV, the lowest energy that is looked at, so no onset is given. A clear window, in which it stays under 1 just above the plasmon, is looked for only where the plasmon lies under 5 eV.", "At 633 nm, by axis, ε is 2.8 + 15i across c and −19 + 10i along c. Depending on the polarisation, it reflects 47% across c and 82% along c, a contrast of 35 points.", "Between 0.5 and 5 eV, a small sphere of it in water absorbs with its most prominent peak at 4.22 eV, where its cross-section for each volume is 67 μm² per μm³ and ε is −2.0 + 6.0i for the polarisation that absorbs most. The sphere's plasmon needs ε₁ near −3.5 and a small ε₂.", "From 5.91 eV to 7.37 eV, ε₁ is negative for one polarisation and positive for another, and that is the widest of several such stretches. But to count as hyperbolic it has to be larger in size than ε₂ in both, and no such range is 0.05 eV wide. Within that stretch it comes nearest at 6.72 eV, where ε is 1.7 + 6.6i across c and −3.0 + 4.3i along c."]}, "run_times": {"this_property": ["r²SCAN single point with independent-particle optics (6 atoms, 704 k-points, 96 bands, k·p interpolation between the k-points): 47 s on 4 vCPUs (AMD EPYC)."]}}